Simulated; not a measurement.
{"formula": "Rb3Mg2PaSe6", "space_group": "C2/m", "property": "relaxed structure and formation energy", "method": {"name": "r²SCAN+rVV10", "program": "dft", "known_error": "On compounds of Pa to Cm in our tests, with or without rVV10, it missed over 50 measured formation enthalpies by 0.07 to 0.08 eV per atom and 147 volumes by 2.2% on average. Its competing phases and elements may have used any of our builds. Put on one zero, their energies agreed within 0.13 meV per atom in nine of ten, but about one magnetic run in fifty ended in another state."}, "notes": ["A learned potential took the relaxation's first steps, and DFT finished it. No distortion of lower symmetry was looked for, except any that an order of spins or orbitals brings, so the crystal may be unstable against one.", "The values with spin–orbit coupling rest on a further run, with no atom moved. All the others leave it out. With Pa to Cm we haven't tested the coupling's effect on the formation energy against measurement, and it can differ much between functionals and between programs.", "The hull is built from a list of measured and predicted phases of these elements, in the same method. Most of those were relaxed by a learned potential and then loosely by DFT, which in a few left the potential's cell as it was.", "In our tests the cohesive energies of Th to Cm missed by up to 1 eV per atom.", "A label such as Rb1 counts that element's sites, in the structure's order.", "The formation energy is relative to bcc Rb, hcp Mg, tetragonal Pa and trigonal Se.", "Our list of phases has no other structure of this formula, so none was compared.", "Few compounds of Pa have been made, so a missing competing phase is likelier than usual.", "Protactinium has no stable isotope, so this crystal is radioactive.", "The gap in r²SCAN+rVV10 is typically 20 to 30% too narrow, by our tests.", "With spin–orbit coupling a gap in r²SCAN+rVV10 is usually too narrow, so it needn't be nearer the real one than the gap without."], "values": {"formation_energy_eV_per_atom": -1.546, "energy_above_hull_meV_per_atom": 5, "cohesive_energy_eV_per_atom": 3.98, "band_gap_eV": 1.87, "gap_is_direct": true, "least_direct_gap_eV": 1.87, "density_g_per_cm3": 4.93, "volume_Å3_per_atom": 28.36, "magnetic_order": "none", "formation_energy_with_spin_orbit_eV_per_atom": -1.552, "band_gap_with_spin_orbit_eV": 1.73, "least_direct_gap_with_spin_orbit_eV": 1.73, "dimensions_of_bonding": 3, "is_polar": false, "nearest_neighbours_Å": {"Mg–Se": 2.79, "Pa–Se": 2.79, "Rb–Se": 3.38}, "neighbours": {"Rb1": "6 Se (2 at 3.38 and 4 at 3.39 Å)", "Rb2": "6 Se (2 at 3.38, 2 at 3.39 and 2 at 3.40 Å)", "Mg": "6 Se (2 at 2.79 and 4 at 2.80 Å) [MgSe₆ octahedron, angles 86 to 94°]", "Pa": "6 Se at 2.79 Å [PaSe₆ octahedron, angles 86 to 94°]", "Se1": "1 Pa at 2.79 Å, 2 Mg at 2.80 Å and 3 Rb (1 at 3.38 and 2 at 3.40 Å)", "Se2": "1 Pa at 2.79 Å, 2 Mg at 2.79 and 2.80 Å and 3 Rb (1 at 3.38 and 2 at 3.39 Å)"}, "lowest_mixture_of_other_formulas": [{"formula": "Rb3PaSe4", "space_group": "P2/c", "share_of_atoms": 0.667, "formation_energy_eV_per_atom": -1.59, "structure_is_by_analogy": true}, {"formula": "MgSe", "space_group": "Fm-3m", "share_of_atoms": 0.333, "formation_energy_eV_per_atom": -1.473, "structure_is_from": "the Materials Project"}], "energy_above_that_mixture_meV_per_atom": 5}, "structure": {"cell": {"a": 7.054, "b": 12.225, "c": 8.234, "beta": 106.54}, "sites": [["Rb", "2a", 0, 0, 0], ["Rb", "4g", 0, 0.3309, 0], ["Mg", "4h", 0, 0.1663, 0.5], ["Pa", "2d", 0, 0.5, 0.5], ["Se", "4i", 0.2316, 0, 0.6921], ["Se", "8j", 0.2301, 0.3337, 0.6908]], "relaxed_in": "r²SCAN+rVV10", "before_relaxation": {"source": "a calculated one from the Alexandria database", "space_group": "C2/m", "cell": {"a": 7.15, "b": 12.393, "c": 8.334, "beta": 106.59}, "sites": [["Rb", "2a", 0, 0, 0], ["Rb", "4g", 0, 0.3312, 0], ["Mg", "4h", 0, 0.1663, 0.5], ["Pa", "2d", 0, 0.5, 0.5], ["Se", "4i", 0.2325, 0, 0.6903], ["Se", "8j", 0.2289, 0.3344, 0.6893]]}}, "notes_on_the_results": {"notes": ["Through its 6 Se, Mg shares edges with 3 Mg and 3 Pa. Through its 6 Se, Pa shares edges with 6 Mg. That count leaves out Rb.", "No moments survive from a start with parallel spins.", "The band gap is direct, at a point near k = (0.65, 0, −0.1). The conduction bands are as low at the zone-boundary point k = (0, 1, 0.5), to within 0.01 eV. Here k is in the reciprocal axes of the conventional cell."]}, "run_times": {"relaxation_and_ground_state": ["The learned potential PET-MAD, first guess at the structure, which DFT may not use (12 atoms): 14 s on 4 vCPUs (Intel Xeon).", "r²SCAN+rVV10 single point, 2 runs (12 atoms): 7 s (3×3×3 k-mesh) and 13 s (30 k-points, spin-polarised) on 4 vCPUs (Intel Xeon).", "r²SCAN+rVV10 single point (12 atoms, 108 k-points): 7 s on 16 vCPUs (Intel Xeon).", "r²SCAN+rVV10 relaxation (12 atoms, 30 k-points, 5 steps): 12 s on 16 vCPUs (Intel Xeon).", "r²SCAN+rVV10 single point with band energies, 2 runs (12 atoms, 30 k-points): 9 s (bands at 78 k-points) and 11 s (bands at 49 k-points) on 16 vCPUs.", "r²SCAN+rVV10 single point with band energies (12 atoms, 30 k-points, bands at 17 k-points): 11 s on 4 vCPUs (Intel Xeon).", "r²SCAN+rVV10+SOC single point with band energies, 2 runs (12 atoms, 3×3×3 k-mesh): 10 s (bands at 12 k-points) and 12 s (with a search for the band edges over many further k-points) on 16 vCPUs (Intel Xeon).", "Together these used 19 vCPU-minutes."]}}